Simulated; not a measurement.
{"formula": "Sc2AgAl9", "space_group": "P4/mmm", "property": "orbital make-up of the electronic states", "method": {"name": "r²SCAN, with Löwdin's projections of the states", "program": "our DFT code", "known_error": "In our tests on 61 crystals, our DFT code and VASP agreed within 0.05 eV on a centre and 1 point on a share nine times in ten, but another choice of orbitals often changes a share by 10 to 60% of itself, and typically moves a centre by 0.1 eV, or by 0.3 for an early metal's d and 0.7 for a metal's p."}, "notes": ["Our DFT code projects the states on free atoms' orbitals, made orthogonal by Löwdin's method, and our own script averages over energy, so counts and shares are approximate.", "A shell's centre is the mean energy of the middle 80% of its filled states, over all its element's atoms, and its marks are the means around their 10% and 90% points. Its count includes its share of the bonds, so a formally empty shell has one too.", "Energies are from the Fermi level, and states are counted down to −12 eV, or −17 for Sc 3d and Al 3p. A shell may have gaps between its marks, so its centre is a mean and needn't be a level. Weight in a distant band can pull a mark far out, and the centre too.", "Densities of states are of both spins, and are converged to about 5%, except beside narrow peaks and in dips. Those at the Fermi level are averaged over about 0.1 eV, so beside a steep edge they take in its tail.", "The rest of the states lies in shells that aren't named, such as most elements' outer s, or in no orbital, as between the atoms. Most metals' empty p shells aren't projected on, so their neighbours' counts and shares take in part of that weight.", "The d shell of Sc is wide enough to take in part of the neighbours' states, so its weight in the filled states and at the Fermi level can be too high."], "values": {"filled_shells": {"Sc 3d": {"electrons_per_atom": 2.2, "centre_eV": -2.19, "lower_mark_eV": -5.3, "upper_mark_eV": -0.5}, "Ag 4d": {"electrons_per_atom": 9.7, "centre_eV": -6.3, "lower_mark_eV": -7.1, "upper_mark_eV": -4.5}, "Al 3p": {"electrons_per_atom": 2.2, "centre_eV": -4.03, "lower_mark_eV": -8.2, "upper_mark_eV": -1.1}}, "states_at_the_fermi_level_per_eV_per_atom": 0.33, "mean_states_per_eV_per_atom_in_ranges_from_the_fermi_level": {"−1.5 to 0 eV": 0.33, "−0.3 to 0 eV": 0.28, "0 to 0.3 eV": 0.37, "0 to 1.5 eV": 0.5}, "shares_at_the_fermi_level_percent": {"Al 3p": 45, "Sc 3d": 22, "Ag 4d": 3, "the rest": 30}, "states_at_the_fermi_level_per_eV_per_atom_of_its_element": {"Sc 3d": 0.44, "Ag 4d": 0.1, "Al 3p": 0.2}}, "structure": {"cell": {"a": 4.07, "c": 12.238}, "sites": [["Sc", "2g", 0, 0, 0.3331], ["Ag", "1a", 0, 0, 0], ["Al", "1c", 0.5, 0.5, 0], ["Al", "2e", 0, 0.5, 0.5], ["Al", "2h", 0.5, 0.5, 0.3333], ["Al", "4i", 0, 0.5, 0.1624]], "relaxed_in": "r²SCAN", "starting_structure": "a calculated one from the Alexandria database"}, "ground_state": {"method": "r²SCAN", "program": "our DFT code", "energy_above_hull_meV_per_atom": 57, "magnetic_order": "none"}, "notes_on_the_results": {"notes": ["Within 1.5 eV of the Fermi level the density of states, per eV and atom and averaged over about 0.1 eV, is highest (0.59) at the upper end of that range. Within 1.5 eV of the Fermi level it is lowest (0.21) at −0.35 eV."]}, "run_times": {"this_property": ["Our DFT code, r²SCAN single point with density of states (12 atoms, 243 k-points, 1,536-point k-mesh for the density of states): 12 s on 16 vCPUs (AMD EPYC)."]}}